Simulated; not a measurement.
{"material": "amorphous Zr₆₂La₃₈ oxide", "family": "amorphous high-κ oxides", "design": {"base": "Zr", "second": "La", "second_percent": 38, "third": null, "third_percent": 0, "fourth": null, "fourth_percent": 0, "nitrogen": 0}, "nominal_atomic_percent": {"La": 13.52, "O": 64.41, "Zr": 22.06}, "method": "One cell of this glass, which learned potentials quenched from the melt and DFT then relaxed. One cell's values scatter about the glass's. Springs kept the hot anions from pairing. So fast a quench leaves more disorder than a real glass has, and the composition may really crystallise or unmix. VASP then calculated the cells in r²SCAN+rVV10 at one k-point, without spin. A cell counts as relaxed if no force is over 0.15 eV/Å. A learned potential proposes how the ions follow a strain or a field, and directions in which it slides are pinned. That can leave one cell's modulus a fifth too high. The moduli are Voigt's averages, an upper bound. Neighbours are counted within 1.32 times the cation's usual distance to its three nearest anions, and their means are over the cations. The mean bond length averages each kind of bond's median. The formation energy is from the elements' crystals and molecules, whose runs had their own cutoff and k-meshes, with no correction. The electrons' responses are plain r²SCAN's. The spectrum is of independent electrons on a finer mesh, with the empty bands raised by HSE06's shift. Tauc's line is fitted where α is 30,000 to 200,000 per cm, and no gap is given where it ends well below the cells' lowest transitions. The index is at 633 nm, from ε∞ in a finite field, with that spectrum's dispersion.", "check_against_measurements": {"summary": "Against measurements on dense films and bulk glasses of oxides and oxynitrides, this method's mean error, and its root-mean-square error in a change, were: density 1% low and 5% (45 cases); Young's modulus 18% low and 21% (29 cases); index 1% high and 3% (34 cases); dielectric constant κ 3% low and 37% (76 cases); Tauc gap 13% low and 23% (31 cases, and 1 with no value). Over amorphous materials of all sorts, they were 1% high and 2% for 50 bond lengths, and 1% high and 13% for 53 coordination numbers. No formation energy or thermal conductivity was compared.", "properties": {"density": {"bar": "met", "least_change_taken_as_resolved": "12%"}, "Young's modulus": {"bar": "missed, with an error in a change of 21% (23% among films), against a bar of 11% and 64% for predicting no change", "least_change_taken_as_resolved": "26%"}, "refractive index": {"bar": "missed, with an error in a change of 4.1% among films, against a bar of 3.5% and 19% for predicting no change", "least_change_taken_as_resolved": "7%"}, "dielectric constant κ": {"bar": "missed, with an error in a change of 37% (45% among films), against a bar of 15% and 90% for predicting no change", "least_change_taken_as_resolved": "57%"}, "Tauc gap": {"bar": "missed, with an error in a change of 23%, against a bar of 9% and 39% for predicting no change", "least_change_taken_as_resolved": "26%"}, "mean bond length": {"bar": "missed, with an error in a change of 2.7% among films, against a bar of 2% and 22% for predicting no change", "least_change_taken_as_resolved": "4%"}, "mean coordination number": {"bar": "missed, with an error in a change of 13% (15% among films), against a bar of 10% and 69% for predicting no change", "least_change_taken_as_resolved": "17%"}}}, "known_limit": "In the comparison with measurements, five of nine films with much La or Zr had a calculated κ of 1.6 to 1.8 times the measured one, though two of LaLuO₃ had a third too little. So a rise in κ that comes from adding either may not be real.", "atoms_in_the_cell": {"La": 14, "O": 67, "Zr": 23}, "density_g_per_cm3": 5.693, "youngs_modulus_gpa": 124.774, "mean_coordination": 6.622, "mean_bond_length_angstrom": 2.272, "formation_energy_ev_per_atom": -3.714, "static_dielectric_constant": 22.405, "refractive_index": 2.112, "tauc_gap_ev": 5.149, "bulk_modulus_gpa": 97.901, "shear_modulus_gpa": 48.453, "electronic_dielectric_constant": 4.317, "hse06_gap_between_levels_at_gamma_ev": 5.011, "failures": [], "structure_from_the_learned_potential": {"cubic_cell_side_angstrom": 11.43, "positions_angstrom": {"La": [[8.182, 10.282, 0.877], [9.943, 10.419, 4.661], [3.111, 3.531, 8.057], [5.555, 10.092, 4.063], [2.005, 3.893, 2.889], [1.585, 0.053, 7.999], [1.788, 9.157, 5.334], [6.857, 3.986, 10.87], [5.991, 4.463, 3.368], [4.78, 6.787, 6.001], [3.725, 9.25, 11.345], [5.104, 11.07, 7.695], [11.373, 7.981, 2.054], [1.663, 11.275, 2.016]], "O": [[8.464, 7.622, 8.154], [7.242, 7.098, 5.838], [5.901, 4.567, 6.146], [9.837, 5.334, 6.505], [1.264, 7.101, 3.923], [5.753, 3.07, 1.318], [6.313, 9.012, 0.065], [3.806, 8.341, 4.388], [9.128, 11.207, 10.413], [8.301, 8.189, 2.112], [6.051, 6.278, 10.8], [5.632, 0.55, 5.411], [4.588, 7.418, 1.341], [9.306, 3.356, 2.786], [1.885, 6.054, 1.516], [2.395, 4.181, 10.363], [8.172, 3.454, 6.848], [6.449, 0.428, 2.526], [6.961, 1.061, 7.735], [10.569, 9.649, 0.709], [8.366, 1.516, 0.821], [0.395, 11.325, 5.919], [8.973, 10.495, 6.79], [2.691, 1.613, 9.408], [0.486, 9.93, 3.494], [0.877, 7.021, 6.531], [9.786, 1.576, 4.593], [4.275, 2.667, 3.702], [6.065, 6.561, 8.142], [9.254, 3.795, 11.213], [8.114, 5.177, 4.54], [5.686, 9.236, 6.439], [11.426, 2.87, 9.719], [0.174, 0.917, 0.154], [10.092, 6.186, 3.045], [10.007, 7.905, 4.976], [10.836, 11.346, 8.661], [9.136, 11.22, 2.733], [7.17, 9.936, 8.644], [8.997, 2.135, 9.106], [0.013, 4.136, 4.54], [3.694, 0.045, 3.39], [6.32, 6.893, 3.242], [7.31, 2.615, 4.42], [10.749, 2.845, 6.787], [7.679, 5.35, 1.373], [0.007, 5.607, 9.118], [2.087, 9.102, 7.761], [3.245, 10.999, 6.193], [3.768, 5.491, 3.742], [2.259, 8.875, 1.759], [4.523, 2.151, 6.895], [10.655, 6.346, 0.188], [4.721, 8.309, 9.405], [1.611, 1.663, 3.808], [2.429, 6.928, 10.236], [7.754, 9.276, 4.627], [4.978, 4.26, 9.351], [3.221, 6.112, 7.789], [11.16, 8.312, 9.377], [1.696, 10.346, 10.385], [2.029, 2.117, 6.424], [2.694, 2.187, 1.29], [4.103, 11.387, 0.675], [0.399, 3.897, 0.934], [8.335, 7.61, 10.842], [8.604, 5.137, 8.964]], "Zr": [[8.255, 1.534, 2.843], [9.749, 6.827, 9.669], [1.45, 7.382, 8.399], [11.204, 6.223, 5.065], [8.273, 7.209, 3.932], [9.87, 1.845, 10.936], [4.702, 1.401, 1.92], [3.531, 1.3, 5.089], [3.188, 7.196, 2.745], [6.675, 7.22, 1.171], [9.331, 3.637, 5.038], [1.664, 2.352, 10.959], [4.372, 6.187, 9.534], [11.195, 10.186, 10.355], [0.317, 1.8, 5.338], [8.696, 0.154, 8.446], [1.098, 5.493, 11.168], [7.69, 5.511, 7.048], [9.702, 4.803, 1.48], [7.679, 8.931, 6.684], [10.15, 3.789, 8.393], [6.436, 2.415, 6.269], [6.769, 8.082, 9.567]]}}, "structure_relaxed_by_dft": {"cubic_cell_side_angstrom": 11.427, "positions_angstrom": {"La": [[8.172, 10.311, 0.866], [9.927, 10.428, 4.65], [3.132, 3.525, 8.053], [5.557, 10.065, 4.072], [2.004, 3.901, 2.892], [1.582, 0.049, 7.979], [1.767, 9.137, 5.325], [6.872, 3.995, 10.885], [6.018, 4.449, 3.365], [4.796, 6.77, 5.97], [3.719, 9.252, 11.318], [5.111, 11.051, 7.671], [11.363, 7.988, 2.045], [1.641, 11.258, 2.009]], "O": [[8.47, 7.631, 8.169], [7.244, 7.092, 5.841], [5.897, 4.555, 6.139], [9.852, 5.305, 6.538], [1.252, 7.071, 3.903], [5.794, 3.039, 1.347], [6.305, 9.048, 0.044], [3.791, 8.33, 4.395], [9.158, 11.226, 10.408], [8.265, 8.235, 2.117], [5.992, 6.302, 10.824], [5.657, 0.542, 5.408], [4.609, 7.526, 1.392], [9.236, 3.384, 2.796], [1.937, 6.029, 1.483], [2.394, 4.147, 10.359], [8.173, 3.434, 6.866], [6.436, 0.387, 2.484], [6.939, 1.093, 7.782], [10.6, 9.688, 0.723], [8.369, 1.545, 0.808], [0.388, 11.331, 5.892], [8.934, 10.537, 6.766], [2.743, 1.58, 9.385], [0.471, 9.91, 3.505], [0.898, 6.969, 6.514], [9.791, 1.57, 4.566], [4.297, 2.656, 3.711], [6.074, 6.56, 8.144], [9.271, 3.815, 11.199], [8.14, 5.184, 4.588], [5.702, 9.205, 6.421], [0.034, 2.87, 9.725], [0.212, 0.933, 0.168], [10.066, 6.204, 3.051], [9.996, 7.907, 5.015], [10.835, 11.324, 8.64], [9.115, 11.229, 2.727], [7.179, 9.944, 8.643], [9.02, 2.14, 9.11], [0.002, 4.122, 4.521], [3.704, 0.035, 3.398], [6.321, 6.877, 3.269], [7.311, 2.6, 4.436], [10.74, 2.83, 6.781], [7.668, 5.37, 1.368], [0.005, 5.603, 9.121], [2.023, 9.093, 7.742], [3.248, 10.973, 6.171], [3.783, 5.483, 3.72], [2.235, 8.869, 1.74], [4.515, 2.111, 6.897], [10.664, 6.362, 0.197], [4.714, 8.339, 9.36], [1.636, 1.665, 3.81], [2.432, 6.914, 10.222], [7.756, 9.269, 4.626], [4.996, 4.266, 9.338], [3.223, 6.08, 7.762], [11.144, 8.299, 9.373], [1.693, 10.349, 10.345], [2.032, 2.121, 6.42], [2.712, 2.244, 1.291], [3.982, 11.387, 0.726], [0.347, 3.932, 0.99], [8.3, 7.581, 10.856], [8.594, 5.13, 8.965]], "Zr": [[8.231, 1.544, 2.83], [9.734, 6.817, 9.684], [1.431, 7.354, 8.388], [11.177, 6.208, 5.072], [8.261, 7.222, 3.933], [9.898, 1.855, 10.935], [4.682, 1.395, 1.943], [3.529, 1.291, 5.09], [3.177, 7.194, 2.741], [6.672, 7.243, 1.174], [9.315, 3.605, 5.05], [1.715, 2.301, 10.93], [4.381, 6.191, 9.501], [11.186, 10.17, 10.331], [0.317, 1.815, 5.326], [8.686, 0.168, 8.445], [1.099, 5.464, 11.161], [7.692, 5.496, 7.04], [9.725, 4.802, 1.488], [7.696, 8.925, 6.689], [10.149, 3.794, 8.387], [6.429, 2.409, 6.282], [6.759, 8.096, 9.563]]}}, "run_times": ["melt and quench on the learned potential PET-MAD-S 1.6, 6 runs (101 to 104 atoms): 5,806 to 8,698 s each on 4 vCPUs (AMD EPYC).", "r²SCAN+rVV10 relaxation in VASP, 6 runs (101 to 104 atoms): 322 to 5,520 s each on 16 vCPUs (AMD EPYC, Intel Xeon).", "r²SCAN response to a field in VASP, 4 runs (101 to 104 atoms): 2,174 to 5,664 s each on 16 vCPUs (AMD EPYC, Intel Xeon).", "r²SCAN+rVV10 force constants in VASP, 4 runs (101 to 104 atoms): 860 to 1,287 s each on 16 vCPUs (AMD EPYC, Intel Xeon).", "r²SCAN+rVV10 elastic constants in VASP, 6 runs (101 to 104 atoms): 1,189 to 2,270 s each on 16 vCPUs (AMD EPYC, Intel Xeon).", "HSE06 levels in VASP, 4 runs (101 to 104 atoms): 405 to 517 s each on 16 vCPUs (AMD EPYC, Intel Xeon).", "r²SCAN optical spectrum in VASP, 4 runs (101 to 104 atoms): 870 to 1,701 s each on 16 vCPUs (AMD EPYC, Intel Xeon)."]}